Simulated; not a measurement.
{"material": "TaMoN on β-Ga₂O₃(010)", "family": "contacts to zinc oxide and gallium oxide", "design": {"semiconductor": "beta-Ga2O3", "face": "(010)", "contact": "TaMoN"}, "name": "TaMoN on β-Ga₂O₃(010)", "semiconductor": "beta-Ga2O3", "semiconductor_face": "(010)", "contact": "TaMoN", "contact_structure": "relaxed from COD 1525430", "contact_space_group": "P4/nmm", "spin": "none, so any magnetic order is left out", "terminating_element": null, "segregated_element": null, "method": "Periodic cells of alternating semiconductor and contact, each with two interfaces and its own orientation of the contact, which takes the strain. The learned potential PET-MAD chose each cell's endings and arrangement. The DFT code then relaxed all but the semiconductor's middle in r²SCAN (PAW, 480 eV). A barrier joins r²SCAN's Fermi level to the bulk's HSE06 band edges through the electrostatic potential in that middle. It and the interface energy are means of the cell's two interfaces. The interface energy is against the bulk semiconductor and the strained contact, whose strain energy is the learned potential's, at the chemical potentials given, which are in the middle of any range that is left free, and against the pure element for any added atoms. That with no reservoir has each cell at the potentials that favour it least, of those that the two crystals allow. A relaxation has settled once its forces are under 0.12 eV/Å and the next step promises under 0.03 eV, or once they are under 0.35 eV/Å and two steps have gained under 0.03 eV.", "check_against_measurements": {"summary": "This method failed its comparison with measurements on such contacts. Against published electron barriers of 28 contacts on ZnO and β-Ga₂O₃, it was 0.57 eV off (root mean square), and 0.28 eV too low on average. The difference between two contacts was 0.75 eV off, which is worse than the 0.25 eV of predicting none, as it makes barriers vary with the metal far more than measured ones do. Compounds and interface energies are unchecked. That comparison came before the search was made to favour stoichiometric faces, and a rerun of most of its cases was still worse than predicting none. The calculated gaps of ZnO and β-Ga₂O₃ are only 2.50 and 4.19 eV, against a measured 3.35 (as quoted in Allen's thesis, University of Canterbury, 2008) and 4.88 (as quoted by Mock et al., Physical Review B 96, 245205, 2017), so hole barriers are probably too low. So these values are this method's, and aren't known to be a real contact's.", "properties": {}}, "notes": ["every interface is clean and at 0 K; the search lets the outer 3 to 4 Å of each crystal mix, which for a reactive metal can take up most or all of the contact, as that may be only 11 Å thick", "the search is short and can miss the lowest arrangement, and the barriers have no image lowering or band bending", "the k-mesh is shifted to leave out the zone's centre, so states at a band's very edge aren't sampled; a negative barrier means that the Fermi level lies in the band, and its size is rough", "in choosing the cells, any more or less O than a stoichiometric face has was priced at whichever end of the semiconductor's range of chemical potentials favours it least"], "caution": "Some of these results are doubtful; see the notes after them.", "electron_barrier_eV": -0.04, "hole_barrier_eV": 4.23, "hse06_band_gap_eV": 4.19, "interface_energy_J_per_m2": -0.55, "interface_energy_with_no_reservoir_J_per_m2": 1.4, "values_are": "means over the cells", "cells_without_a_result": 0, "barrier_standard_error_eV": 0.27, "barrier_standard_error_is": "from the 0.27 eV by which such a contact's cells usually scatter", "chemical_potentials_against_the_elements_eV": {"Ga": -2.61, "O": -1.74, "Ta": -0.89, "Mo": -0.89, "N": -0.89}, "cells": [{"contact_face": "(001)", "contact_strains_percent": [-3.3, -5.6], "area_angstrom2": 69.1, "formula": "Ga63Mo32N48O96Ta48", "electron_barrier_eV": -0.04, "hole_barrier_eV": 4.23, "interface_energy_J_per_m2": -0.55, "rough_electron_barriers_at_the_semiconductors_upper_and_lower_faces_from_the_field_in_its_middle_eV": [-0.11, 0.02], "k_mesh": [6, 2, 1], "largest_force_eV_per_angstrom": 0.111, "relaxation_settled": true, "thickest_mixed_layer_angstrom": 0.0, "contact_atoms": 128, "contact_atoms_over_3.6_angstrom_from_the_semiconductors": 96, "structure_from_the_learned_potential": {"lattice_angstrom": [[5.808, 0.0, 0.0], [2.884, 11.902, 0.0], [-0.168, -2.588, 46.197]], "species": ["Ta", "Ta", "Ta", "Ta", "Ta", "Ta", "Ta", "Ta", "N", "N", "N", "N", "N", "N", "N", "N", "N", "N", "N", "N", "Ta", "N", "N", "N", "N", "Ta", "Ta", "Ta", "Ta", "Ta", "Ta", "Ta", "O", "O", "O", "O", "O", "O", "Ga", "Ga", "Ga", "Ga", "O", "O", "O", "O", "O", "Ga", "Ga", "O", "Ga", "O", "Ga", "Ga", "O", "O", "O", "O", "O", "Ga", "Ga", "O", "O", "O", "Ga", "O", "O", "O", "Ga", "Ga", "Ga", "Ga", "Ga", "Ga", "Ga", "O", "O", "O", "O", "O", "O", "Ga", "Ga", "Ga", "Ga", "O", "O", "O", "O", "O", "O", "Ga", "Ga", "Ga", "Ga", "O", "O", "O", "O", "O", "O", "Ga", "Ga", "Ga", "Ga", "O", "O", "O", "O", "O", "O", "Ga", "Ga", "Ga", "Ga", "O", "O", "O", "O", "O", "O", "Ga", "Ga", "Ga", "Ga", "O", "O", "O", "O", "O", "O", "Ga", "Ga", "Ga", "Ga", "O", "O", "O", "O", "O", "O", "Ga", "Ga", "Ga", "Ga", "O", "O", "O", "O", "O", "O", "Ga", "Ga", "Ga", "Ga", "O", "O", "O", "O", "O", "O", "Ga", "Ga", "O", "Ga", "Ga", "O", "O", "O", "O", "O", "Ga", "O", "O", "Ga", "O", "O", "O", "Ga", "O", "Ga", "O", "Ga", "Ga", "Ga", "O", "Ga", "O", "O", "O", "O", "Ta", "Ta", "Ta", "Ta", "Ta", "Ta", "Ta", "Ta", "N", "N", "N", "N", "N", "N", "N", "N", "N", "N", "N", "N", "N", "N", "N", "N", "Ta", "Ta", "Ta", "Ta", "Ta", "Ta", "Ta", "Ta", "Mo", "Mo", "Mo", "Mo", "Mo", "Mo", "Mo", "Mo", "Mo", "Mo", "Mo", "Mo", "Mo", "Mo", "Mo", "Mo", "Ta", "Ta", "Ta", "Ta", "Ta", "Ta", "Ta", "Ta", "N", "N", "N", "N", "N", "N", "N", "N", "N", "N", "N", "N", "N", "N", "N", "N", "Ta", "Ta", "Ta", "Ta", "Ta", "Ta", "Ta", "Ta", "Mo", "Mo", "Mo", "Mo", "Mo", "Mo", "Mo", "Mo", "Mo", "Mo", "Mo", "Mo", "Mo", "Mo", "Mo", "Mo"], "cartesian_positions_angstrom": [[4.388, 6.34, -17.046], [7.33, 6.341, -17.044], [4.391, 9.352, -17.046], [7.32, 9.35, -17.043], [4.429, 3.364, -16.956], [1.496, 3.366, -16.955], [1.53, 0.402, -16.943], [4.406, 0.404, -16.943], [5.856, 7.842, -16.836], [2.955, 7.847, -16.792], [5.855, 10.816, -16.746], [5.863, 4.869, -16.712], [2.965, 1.901, -16.668], [5.871, 1.869, -16.661], [2.949, 10.844, -16.678], [2.96, 4.834, -16.652], [7.306, 9.341, -14.806], [4.415, 9.356, -14.802], [7.319, 6.371, -14.791], [4.391, 6.36, -14.787], [5.844, 7.837, -14.699], [4.458, 3.361, -14.655], [1.479, 3.37, -14.652], [1.567, 0.389, -14.624], [4.377, 0.388, -14.622], [2.954, 4.966, -14.298], [2.964, 10.739, -14.25], [5.865, 4.931, -14.146], [2.961, 1.884, -14.12], [5.881, 1.873, -14.089], [5.879, 10.704, -13.969], [2.947, 7.898, -13.986], [2.938, 9.23, -12.623], [2.898, 6.523, -12.537], [5.872, 5.219, -12.345], [2.853, 1.916, -12.254], [5.998, 1.977, -12.223], [5.989, 10.201, -12.179], [5.648, 8.059, -12.111], [3.096, 3.935, -11.963], [2.946, 11.828, -11.92], [2.87, 7.164, -10.773], [7.363, 11.892, -10.663], [7.051, 8.098, -10.682], [1.444, 0.008, -10.656], [1.681, 3.816, -10.605], [4.538, 7.898, -10.612], [5.86, 4.709, -10.596], [1.539, 1.874, -10.548], [4.234, 3.915, -10.507], [7.082, 10.049, -10.494], [2.843, 6.054, -9.261], [4.44, 1.093, -9.166], [4.242, 10.828, -9.155], [5.887, 5.86, -9.173], [2.677, 9.874, -9.154], [6.018, 2.024, -9.133], [2.844, 2.037, -9.11], [5.819, 9.842, -9.095], [5.69, 7.789, -9.061], [3.005, 4.105, -9.024], [4.338, 0.049, -7.637], [4.36, 11.841, -7.623], [7.091, 8.004, -7.646], [2.868, 7.017, -7.648], [1.607, 3.901, -7.622], [4.488, 7.868, -7.598], [4.207, 4.031, -7.57], [5.826, 4.877, -7.587], [1.387, 1.871, -7.565], [7.318, 10.017, -7.555], [4.338, 10.825, -6.071], [4.358, 1.069, -6.081], [2.984, 4.08, -6.03], [5.7, 7.83, -6.042], [2.737, 9.923, -6.091], [5.96, 1.973, -6.097], [5.922, 9.833, -6.112], [2.773, 2.063, -6.111], [2.838, 6.01, -6.111], [5.864, 5.908, -6.087], [5.802, 4.873, -4.557], [2.89, 7.029, -4.557], [7.328, 10.013, -4.557], [1.364, 1.888, -4.557], [4.192, 3.996, -4.557], [4.5, 7.906, -4.557], [1.58, 3.888, -4.557], [7.111, 8.013, -4.557], [4.309, 0.045, -4.557], [4.382, 11.857, -4.557], [4.339, 10.824, -3.038], [4.352, 1.078, -3.038], [2.982, 4.062, -3.038], [5.709, 7.839, -3.038], [2.729, 9.947, -3.038], [5.962, 1.955, -3.038], [5.926, 9.839, -3.038], [2.766, 2.062, -3.038], [2.847, 5.996, -3.038], [5.844, 5.906, -3.038], [5.802, 4.873, -1.519], [2.89, 7.029, -1.519], [7.328, 10.013, -1.519], [1.364, 1.888, -1.519], [4.192, 3.996, -1.519], [4.5, 7.906, -1.519], [1.58, 3.888, -1.519], [7.111, 8.013, -1.519], [4.309, 0.045, -1.519], [4.382, 11.857, -1.519], [4.339, 10.824, 0.0], [4.352, 1.078, 0.0], [2.982, 4.062, 0.0], [5.709, 7.839, 0.0], [2.729, 9.947, 0.0], [5.962, 1.955, 0.0], [5.926, 9.839, 0.0], [2.766, 2.062, 0.0], [2.847, 5.996, 0.0], [5.844, 5.906, 0.0], [5.802, 4.873, 1.519], [2.89, 7.029, 1.519], [7.328, 10.013, 1.519], [1.364, 1.888, 1.519], [4.192, 3.996, 1.519], [4.5, 7.906, 1.519], [1.58, 3.888, 1.519], [7.111, 8.013, 1.519], [4.309, 0.045, 1.519], [4.382, 11.857, 1.519], [4.339, 10.824, 3.038], [4.352, 1.078, 3.038], [2.982, 4.062, 3.038], [5.709, 7.839, 3.038], [2.729, 9.947, 3.038], [5.962, 1.955, 3.038], [5.926, 9.839, 3.038], [2.766, 2.062, 3.038], [2.847, 5.996, 3.038], [5.844, 5.906, 3.038], [5.802, 4.873, 4.557], [2.89, 7.029, 4.557], [7.328, 10.013, 4.557], [1.364, 1.888, 4.557], [4.192, 3.996, 4.557], [4.5, 7.906, 4.557], [1.58, 3.888, 4.557], [7.111, 8.013, 4.557], [4.309, 0.045, 4.557], [4.382, 11.857, 4.557], [4.344, 10.842, 6.098], [4.345, 1.08, 6.059], [2.981, 4.065, 6.043], [5.723, 7.831, 6.019], [2.729, 9.976, 6.092], [5.956, 1.958, 6.088], [5.928, 9.854, 6.099], [2.756, 2.071, 6.11], [2.861, 5.985, 6.093], [5.829, 5.883, 6.121], [1.37, 1.836, 7.544], [7.303, 10.08, 7.55], [7.149, 8.029, 7.527], [2.922, 7.057, 7.574], [5.774, 4.859, 7.651], [4.5, 7.974, 7.596], [1.553, 3.889, 7.68], [4.269, 0.104, 7.636], [4.194, 3.915, 7.655], [4.38, 11.809, 7.702], [5.838, 7.864, 8.95], [5.991, 1.906, 9.074], [2.897, 5.962, 9.074], [2.938, 4.064, 9.069], [2.71, 2.075, 9.103], [2.622, 10.033, 9.106], [5.727, 5.967, 9.125], [4.335, 1.153, 9.13], [5.9, 9.823, 9.118], [4.291, 10.741, 9.239], [7.104, 7.878, 10.401], [1.349, 1.904, 10.518], [7.299, 9.788, 10.625], [2.841, 6.801, 10.687], [4.252, 0.624, 10.876], [5.748, 5.684, 10.936], [4.204, 8.352, 11.029], [2.845, 3.832, 11.042], [4.267, 11.183, 11.08], [5.623, 3.782, 11.142], [4.228, 9.704, 12.464], [1.343, 3.76, 12.634], [4.219, 3.779, 12.652], [4.254, 0.763, 12.707], [1.353, 0.744, 12.849], [4.24, 6.766, 12.864], [7.136, 6.734, 12.899], [7.143, 9.742, 13.235], [2.825, 2.292, 13.322], [5.67, 2.294, 13.334], [5.662, 8.24, 13.372], [5.669, 11.216, 13.363], [2.808, 11.223, 13.371], [2.816, 8.252, 13.397], [2.78, 5.19, 13.406], [5.679, 5.172, 13.466], [7.141, 6.738, 15.235], [1.345, 0.81, 15.282], [4.235, 6.723, 15.301], [4.247, 0.786, 15.341], [1.34, 3.752, 15.38], [4.24, 3.763, 15.399], [4.233, 9.721, 15.422], [7.136, 9.722, 15.401], [5.688, 2.285, 15.577], [2.8, 2.284, 15.589], [2.783, 5.232, 15.614], [5.668, 8.224, 15.626], [5.665, 11.215, 15.626], [2.799, 8.225, 15.63], [2.794, 11.217, 15.632], [5.691, 5.23, 15.641], [1.341, 0.803, 17.559], [4.245, 0.8, 17.558], [4.238, 3.755, 17.596], [4.233, 6.733, 17.562], [4.23, 9.717, 17.608], [1.337, 3.754, 17.59], [7.14, 6.735, 17.542], [7.133, 9.72, 17.58], [5.695, 2.273, 19.191], [2.79, 2.273, 19.191], [2.784, 5.253, 19.181], [2.778, 8.22, 19.177], [2.774, 11.21, 19.183], [5.692, 5.254, 19.177], [5.688, 8.221, 19.179], [5.681, 11.21, 19.184], [1.343, 0.79, 21.071], [4.248, 0.79, 21.07], [4.242, 3.765, 21.067], [4.238, 6.739, 21.064], [4.232, 9.715, 21.056], [1.338, 3.765, 21.068], [7.141, 6.739, 21.066], [7.136, 9.716, 21.061], [5.697, 2.278, 21.441], [2.794, 2.278, 21.44], [2.789, 5.252, 21.436], [2.784, 8.229, 21.429], [2.779, 11.202, 21.432], [5.692, 5.252, 21.435], [5.686, 8.229, 21.43], [5.682, 11.202, 21.432], [1.343, 0.789, 23.391], [4.247, 0.789, 23.39], [4.242, 3.765, 23.391], [4.237, 6.741, 23.386], [4.232, 9.718, 23.383], [1.337, 3.765, 23.391], [7.14, 6.742, 23.386], [7.135, 9.718, 23.383], [5.695, 2.274, 23.76], [2.792, 2.274, 23.756], [2.786, 5.253, 23.762], [2.782, 8.232, 23.748], [2.776, 11.204, 23.751], [5.69, 5.253, 23.759], [5.685, 8.232, 23.752], [5.68, 11.203, 23.751], [1.34, 0.779, 25.653], [4.243, 0.779, 25.652], [4.238, 3.752, 25.642], [4.233, 6.753, 25.636], [4.228, 9.728, 25.642], [1.335, 3.752, 25.643], [7.138, 6.754, 25.636], [7.134, 9.728, 25.641], [5.693, 2.255, 27.263], [2.788, 2.25, 27.268], [2.784, 5.256, 27.203], [2.779, 8.257, 27.256], [2.774, 11.199, 27.296], [5.687, 5.254, 27.208], [5.684, 8.253, 27.243], [5.678, 11.2, 27.292]]}, "structure_relaxed_in_r2scan": {"lattice_angstrom": [[5.808, 0.0, 0.0], [2.884, 11.902, 0.0], [-0.115, -2.613, 46.11]], "species": ["Ta", "Ta", "Ta", "Ta", "Ta", "Ta", "Ta", "Ta", "N", "N", "N", "N", "N", "N", "N", "N", "N", "N", "N", "N", "Ta", "N", "N", "N", "N", "Ta", "Ta", "Ta", "Ta", "Ta", "Ta", "Ta", "O", "O", "O", "O", "O", "O", "Ga", "Ga", "Ga", "Ga", "O", "O", "O", "O", "O", "Ga", "Ga", "O", "Ga", "O", "Ga", "Ga", "O", "O", "O", "O", "O", "Ga", "Ga", "O", "O", "O", "Ga", "O", "O", "O", "Ga", "Ga", "Ga", "Ga", "Ga", "Ga", "Ga", "O", "O", "O", "O", "O", "O", "Ga", "Ga", "Ga", "Ga", "O", "O", "O", "O", "O", "O", "Ga", "Ga", "Ga", "Ga", "O", "O", "O", "O", "O", "O", "Ga", "Ga", "Ga", "Ga", "O", "O", "O", "O", "O", "O", "Ga", "Ga", "Ga", "Ga", "O", "O", "O", "O", "O", "O", "Ga", "Ga", "Ga", "Ga", "O", "O", "O", "O", "O", "O", "Ga", "Ga", "Ga", "Ga", "O", "O", "O", "O", "O", "O", "Ga", "Ga", "Ga", "Ga", "O", "O", "O", "O", "O", "O", "Ga", "Ga", "Ga", "Ga", "O", "O", "O", "O", "O", "O", "Ga", "Ga", "O", "Ga", "Ga", "O", "O", "O", "O", "O", "Ga", "O", "O", "Ga", "O", "O", "O", "Ga", "O", "Ga", "O", "Ga", "Ga", "Ga", "O", "Ga", "O", "O", "O", "O", "Ta", "Ta", "Ta", "Ta", "Ta", "Ta", "Ta", "Ta", "N", "N", "N", "N", "N", "N", "N", "N", "N", "N", "N", "N", "N", "N", "N", "N", "Ta", "Ta", "Ta", "Ta", "Ta", "Ta", "Ta", "Ta", "Mo", "Mo", "Mo", "Mo", "Mo", "Mo", "Mo", "Mo", "Mo", "Mo", "Mo", "Mo", "Mo", "Mo", "Mo", "Mo", "Ta", "Ta", "Ta", "Ta", "Ta", "Ta", "Ta", "Ta", "N", "N", "N", "N", "N", "N", "N", "N", "N", "N", "N", "N", "N", "N", "N", "N", "Ta", "Ta", "Ta", "Ta", "Ta", "Ta", "Ta", "Ta", "Mo", "Mo", "Mo", "Mo", "Mo", "Mo", "Mo", "Mo", "Mo", "Mo", "Mo", "Mo", "Mo", "Mo", "Mo", "Mo"], "cartesian_positions_angstrom": [[4.376, 6.354, -16.959], [7.315, 6.357, -16.952], [4.383, 9.37, -16.968], [7.304, 9.37, -16.966], [4.414, 3.388, -16.877], [1.488, 3.39, -16.875], [1.517, 0.406, -16.877], [4.392, 0.406, -16.878], [5.845, 7.859, -16.786], [2.942, 7.866, -16.596], [5.84, 10.827, -16.644], [5.85, 4.887, -16.578], [2.953, 1.912, -16.518], [5.856, 1.883, -16.503], [2.938, 10.847, -16.596], [2.944, 4.861, -16.58], [7.262, 9.364, -14.728], [4.426, 9.379, -14.73], [7.299, 6.392, -14.702], [4.388, 6.385, -14.697], [5.831, 7.853, -14.652], [4.437, 3.402, -14.564], [1.465, 3.421, -14.535], [1.562, 0.351, -14.51], [4.346, 0.351, -14.525], [2.953, 4.978, -14.254], [2.943, 10.744, -14.208], [5.848, 4.958, -14.128], [2.948, 1.879, -14.193], [5.866, 1.887, -14.181], [5.852, 10.702, -13.879], [2.939, 7.899, -14.063], [2.922, 9.187, -12.646], [2.89, 6.547, -12.552], [5.895, 5.268, -12.306], [2.86, 1.95, -12.255], [5.988, 1.93, -12.242], [5.952, 10.136, -12.077], [5.62, 8.063, -12.075], [3.148, 3.89, -11.961], [2.908, 11.871, -11.922], [2.86, 7.148, -10.803], [7.34, 11.886, -10.613], [7.05, 8.081, -10.608], [1.431, 0.023, -10.637], [1.694, 3.822, -10.56], [4.508, 7.907, -10.563], [5.876, 4.713, -10.585], [1.542, 1.886, -10.613], [4.268, 3.887, -10.461], [7.098, 10.039, -10.483], [2.848, 6.042, -9.249], [4.438, 1.106, -9.162], [4.255, 10.84, -9.166], [5.885, 5.859, -9.141], [2.689, 9.884, -9.114], [6.023, 2.02, -9.116], [2.829, 2.034, -9.075], [5.837, 9.85, -9.05], [5.691, 7.79, -9.067], [3.009, 4.095, -9.036], [4.335, 0.055, -7.617], [4.363, 11.843, -7.61], [7.092, 8.002, -7.6], [2.869, 7.009, -7.662], [1.611, 3.902, -7.58], [4.492, 7.857, -7.579], [4.206, 4.033, -7.549], [5.826, 4.874, -7.582], [1.393, 1.869, -7.593], [7.318, 10.025, -7.567], [4.336, 10.828, -6.085], [4.362, 1.075, -6.09], [2.98, 4.075, -6.054], [5.704, 7.835, -6.067], [2.731, 9.938, -6.07], [5.971, 1.963, -6.079], [5.923, 9.839, -6.075], [2.774, 2.061, -6.074], [2.839, 6.01, -6.098], [5.859, 5.908, -6.069], [5.802, 4.873, -4.557], [2.89, 7.029, -4.557], [7.328, 10.013, -4.557], [1.364, 1.888, -4.557], [4.192, 3.996, -4.557], [4.5, 7.906, -4.557], [1.58, 3.888, -4.557], [7.111, 8.013, -4.557], [4.309, 0.045, -4.557], [4.382, 11.857, -4.557], [4.339, 10.824, -3.038], [4.352, 1.078, -3.038], [2.982, 4.062, -3.038], [5.709, 7.839, -3.038], [2.729, 9.947, -3.038], [5.962, 1.955, -3.038], [5.926, 9.839, -3.038], [2.766, 2.062, -3.038], [2.847, 5.996, -3.038], [5.844, 5.906, -3.038], [5.802, 4.873, -1.519], [2.89, 7.029, -1.519], [7.328, 10.013, -1.519], [1.364, 1.888, -1.519], [4.192, 3.996, -1.519], [4.5, 7.906, -1.519], [1.58, 3.888, -1.519], [7.111, 8.013, -1.519], [4.309, 0.045, -1.519], [4.382, 11.857, -1.519], [4.339, 10.824, 0.0], [4.352, 1.078, 0.0], [2.982, 4.062, 0.0], [5.709, 7.839, 0.0], [2.729, 9.947, 0.0], [5.962, 1.955, 0.0], [5.926, 9.839, 0.0], [2.766, 2.062, 0.0], [2.847, 5.996, 0.0], [5.844, 5.906, 0.0], [5.802, 4.873, 1.519], [2.89, 7.029, 1.519], [7.328, 10.013, 1.519], [1.364, 1.888, 1.519], [4.192, 3.996, 1.519], [4.5, 7.906, 1.519], [1.58, 3.888, 1.519], [7.111, 8.013, 1.519], [4.309, 0.045, 1.519], [4.382, 11.857, 1.519], [4.339, 10.824, 3.038], [4.352, 1.078, 3.038], [2.982, 4.062, 3.038], [5.709, 7.839, 3.038], [2.729, 9.947, 3.038], [5.962, 1.955, 3.038], [5.926, 9.839, 3.038], [2.766, 2.062, 3.038], [2.847, 5.996, 3.038], [5.844, 5.906, 3.038], [5.802, 4.873, 4.557], [2.89, 7.029, 4.557], [7.328, 10.013, 4.557], [1.364, 1.888, 4.557], [4.192, 3.996, 4.557], [4.5, 7.906, 4.557], [1.58, 3.888, 4.557], [7.111, 8.013, 4.557], [4.309, 0.045, 4.557], [4.382, 11.857, 4.557], [4.335, 10.85, 6.116], [4.335, 1.078, 6.084], [2.977, 4.064, 6.066], [5.711, 7.831, 6.049], [2.715, 9.998, 6.074], [5.95, 1.942, 6.061], [5.915, 9.861, 6.065], [2.747, 2.066, 6.073], [2.854, 5.986, 6.08], [5.82, 5.883, 6.1], [1.341, 1.849, 7.555], [7.293, 10.076, 7.558], [7.122, 8.022, 7.482], [2.884, 7.029, 7.605], [5.773, 4.859, 7.644], [4.475, 7.94, 7.579], [1.553, 3.884, 7.63], [4.25, 0.105, 7.645], [4.191, 3.92, 7.615], [4.366, 11.833, 7.685], [5.794, 7.867, 8.967], [5.926, 1.942, 9.046], [2.88, 5.9, 9.064], [2.955, 4.022, 9.069], [2.682, 2.07, 9.077], [2.652, 10.065, 9.064], [5.729, 5.957, 9.101], [4.297, 1.12, 9.186], [5.902, 9.832, 9.049], [4.316, 10.772, 9.25], [7.181, 7.889, 10.25], [1.247, 1.94, 10.548], [7.356, 9.744, 10.586], [2.731, 6.67, 10.733], [4.263, 0.691, 10.966], [5.779, 5.699, 10.95], [4.296, 8.307, 11.024], [2.88, 3.824, 11.048], [4.328, 11.163, 11.072], [5.763, 3.771, 11.176], [4.291, 9.656, 12.452], [1.404, 3.803, 12.743], [4.282, 3.811, 12.67], [4.313, 0.776, 12.838], [1.397, 0.742, 12.923], [4.299, 6.766, 12.865], [7.185, 6.699, 13.023], [7.2, 9.733, 13.17], [2.876, 2.309, 13.265], [5.726, 2.308, 13.306], [5.726, 8.243, 13.342], [5.713, 11.181, 13.323], [2.863, 11.183, 13.314], [2.866, 8.254, 13.366], [2.868, 5.197, 13.391], [5.715, 5.185, 13.447], [7.194, 6.729, 15.252], [1.398, 0.8, 15.208], [4.289, 6.711, 15.267], [4.298, 0.778, 15.227], [1.392, 3.748, 15.222], [4.293, 3.748, 15.3], [4.286, 9.71, 15.326], [7.187, 9.703, 15.367], [5.741, 2.277, 15.578], [2.853, 2.278, 15.579], [2.846, 5.219, 15.618], [5.717, 8.216, 15.608], [5.716, 11.198, 15.594], [2.86, 8.219, 15.612], [2.846, 11.198, 15.594], [5.736, 5.217, 15.634], [1.392, 0.788, 17.497], [4.296, 0.774, 17.499], [4.289, 3.74, 17.548], [4.284, 6.726, 17.54], [4.281, 9.712, 17.558], [1.387, 3.748, 17.522], [7.189, 6.735, 17.518], [7.184, 9.711, 17.54], [5.743, 2.26, 19.147], [2.835, 2.26, 19.147], [2.83, 5.24, 19.149], [2.826, 8.216, 19.156], [2.822, 11.203, 19.154], [5.74, 5.24, 19.148], [5.733, 8.216, 19.156], [5.726, 11.203, 19.153], [1.385, 0.78, 21.052], [4.289, 0.779, 21.053], [4.284, 3.754, 21.044], [4.279, 6.729, 21.047], [4.274, 9.707, 21.048], [1.38, 3.753, 21.047], [7.183, 6.73, 21.05], [7.178, 9.707, 21.051], [5.738, 2.266, 21.419], [2.835, 2.266, 21.419], [2.83, 5.241, 21.418], [2.825, 8.218, 21.422], [2.819, 11.194, 21.424], [5.733, 5.242, 21.418], [5.728, 8.218, 21.422], [5.723, 11.194, 21.423], [1.383, 0.779, 23.375], [4.288, 0.779, 23.376], [4.282, 3.753, 23.366], [4.278, 6.731, 23.364], [4.273, 9.707, 23.374], [1.378, 3.753, 23.366], [7.182, 6.731, 23.364], [7.176, 9.707, 23.374], [5.736, 2.265, 23.742], [2.833, 2.265, 23.741], [2.828, 5.242, 23.736], [2.823, 8.221, 23.739], [2.818, 11.194, 23.743], [5.732, 5.242, 23.737], [5.727, 8.22, 23.742], [5.721, 11.195, 23.744], [1.381, 0.77, 25.651], [4.287, 0.77, 25.652], [4.278, 3.742, 25.629], [4.272, 6.738, 25.624], [4.27, 9.722, 25.646], [1.381, 3.742, 25.629], [7.184, 6.738, 25.624], [7.177, 9.721, 25.646], [5.735, 2.258, 27.274], [2.83, 2.245, 27.272], [2.826, 5.243, 27.233], [2.822, 8.242, 27.255], [2.817, 11.193, 27.327], [5.73, 5.24, 27.21], [5.726, 8.229, 27.239], [5.72, 11.194, 27.32]]}}], "notes_on_the_results": {"notes": ["at electron barriers under 0.31 eV the Fermi level is inside r²SCAN's own conduction band, whose electrons may hold the barrier up", "a negative interface energy may mean that the two crystals gain by reacting, or may come from where a free chemical potential was put in its range. The barrier is that of the arrangements found, and another search could give a different one", "the search could add or remove atoms at the chemical potentials given, as if from a reservoir, and the interface energy includes what that gained; had the two crystals been their only source, with pure elements left over, the same cells would give 1.40 J/m², or less if those elements reacted in turn", "the valence edge is the highest level on the k-mesh, without spin–orbit coupling, so the gap and the hole barrier may be a little over this method's converged values"]}, "run_times": ["structure search with the learned potential PET-MAD (287 atoms): 1,501 s on 16 vCPUs (AMD EPYC).", "r²SCAN relaxation (287 atoms): 1,902 s on 16 vCPUs (Intel Xeon).", "r²SCAN single point (287 atoms): 886 s on 60 vCPUs (Intel Xeon)."]}